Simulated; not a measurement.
{"formula": "YAgOSe", "space_group": "P4/nmm", "property": "band gap under pressure", "method": {"name": "r²SCAN, from cells of slightly less and more volume with the shape and atoms relaxed, at 0 K", "program": "dft", "known_error": "In our tests of r²SCAN on nine mostly stiff crystals without moments, the gap's dE/d ln V was on average 1.0 eV from the measured one and its dE/dP 7 meV per GPa, though a soft crystal's error per GPa can be many times that."}, "notes": ["The remaining notes are on the crystal's structure and ground state.", "r²SCAN puts Cu's and Ag's filled d levels too high, so such a compound's gap is typically 0.6 to 1.1 eV too narrow, and can close."], "values": {"gap_slope_with_pressure_meV_per_GPa": 33.6, "gap_slope_with_log_volume_eV": -2.75, "least_direct_gap_slope_with_log_volume_eV": -2.75, "hydrostatic_bulk_modulus_GPa": 81.9}, "structure": {"origin_choice": 2, "cell": {"a": 3.94, "c": 9.43}, "sites": [["Ag", "2a", 0.75, 0.25, 0], ["Y", "2c", 0.25, 0.25, 0.3845], ["O", "2b", 0.75, 0.25, 0.5], ["Se", "2c", 0.25, 0.25, 0.7909]], "relaxed_in": "r²SCAN", "starting_structure": "a calculated one from the Open Quantum Materials Database"}, "ground_state": {"method": "r²SCAN", "program": "dft", "energy_above_hull_meV_per_atom": 25, "band_gap_eV": 1.54, "magnetic_order": "none"}, "notes_on_the_results": {"notes": ["With 2% less and more volume (steps of 0.02 in ln V), and the shape and atoms relaxed, the pressure changes by +1.71 and −1.57 GPa, which is a bulk modulus of 81.9 GPa. Each 1% of volume changes a by 0.25% and c by 0.51%.", "The r²SCAN gap changes by +54 meV when squeezed and by −56 meV when stretched, so dE/d ln V is −2.75 eV and dE/dP is 33.6 meV per GPa.", "The gap stays direct, so the least direct gap has nearly the same slope."]}, "run_times": {"this_property": ["r²SCAN relaxation in a fixed cell, 7 runs (8 atoms, 256 k-points): from 12 s (1 step) to 19 s (3 steps) on 4 vCPUs (AMD EPYC), summing to 1.8 min.", "r²SCAN single point with band energies, 3 runs (8 atoms, 64 k-points, bands at 24 k-points): 6 to 7 s each on 4 vCPUs (AMD EPYC), summing to 20 s.", "Together these used 8.7 vCPU-minutes."]}}